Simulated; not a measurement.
{"formula": "ZrP2Se7", "space_group": "Fddd", "property": "electric field gradients and quadrupole couplings", "method": {"name": "r²SCAN+rVV10", "program": "dft", "known_error": "In our tests on 74 crystals, 83 quadrupole couplings of various elements lay typically 10% from the measured ones, and within 25% four times in five, though small ones can be far off."}, "notes": ["The gradients are for atoms at rest. Vzz is the tensor's principal value of largest size. A coupling is the size of eQVzz/h, for the isotope's tabulated quadrupole moment Q (Stone, IAEA, INDC(NDS)-0833, 2021). A site's number counts its element's sites in the structure's order.", "The remaining notes are on the crystal's structure and ground state.", "The gap in r²SCAN+rVV10 is typically 20 to 30% too narrow, by our tests."], "caution": "Some of these results are doubtful; see the notes after them.", "structure": {"origin_choice": 2, "cell": {"a": 8.99, "b": 15.552, "c": 31.516}, "sites": [["Zr", "16g", 0.125, 0.125, 0.0163], ["P", "32h", 0.1193, 0.3186, 0.0683], ["Se", "16f", 0.125, 0.4084, 0.125], ["Se", "32h", 0.0355, 0.2872, 0.4225], ["Se", "32h", 0.0794, 0.0027, 0.9486], ["Se", "32h", 0.0861, 0.3425, 0.7347]], "relaxed_in": "r²SCAN+rVV10", "starting_structure": "a guess, made by putting other elements into another crystal's structure, and relaxing or resizing it with learned potentials"}, "values": {"sites": {"Zr": {"Vzz_1e21_V_per_m2": -6.01, "asymmetry": 0.96, "Vzz_axis": "at 53° to its shortest bond (to Se)", "isotope": "91Zr", "quadrupole_coupling_size_MHz": 25.6, "highest_NQR_line_MHz": 6.81}, "P": {"Vzz_1e21_V_per_m2": 2.55, "asymmetry": 0.83}, "Se1": {"Vzz_1e21_V_per_m2": -46.3, "asymmetry": 0.53}, "Se2": {"Vzz_1e21_V_per_m2": 41.4, "asymmetry": 0.42}, "Se3": {"Vzz_1e21_V_per_m2": 37.3, "asymmetry": 0.29}, "Se4": {"Vzz_1e21_V_per_m2": 45.2, "asymmetry": 0.34}}}, "ground_state": {"method": "r²SCAN+rVV10", "program": "dft", "energy_above_hull_meV_per_atom": 5, "magnetic_order": "none"}, "notes_on_the_results": {"notes": ["Where the asymmetry is near 1, Vzz's sign and axis say little."]}, "run_times": {"this_property": ["r²SCAN+rVV10 single point with electric field gradients (40 atoms, 48 k-points): 67 s on 16 vCPUs (Intel Xeon)."]}}